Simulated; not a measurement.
{"formula": "Ni2TiAl", "space_group": "Fm-3m", "property": "relaxed structure and ground state", "method": {"name": "LDA", "program": "dft", "in_general": "The crystal is relaxed with density functional theory in a plane-wave PAW code, using LDA, the local density approximation, with spin. DFT starts from a learned potential's guess (PET-MAD or PET-OMat) where that lies near the starting structure, and from the starting structure too where the guess goes far. A few collinear magnetic orders are tried wherever a moment survives, and the relaxation keeps the starting symmetry unless such an order lowers it. All this is at 0 K, for perfectly ordered crystals, without zero-point energy, spin–orbit coupling, a Hubbard U or long-range dispersion forces.", "caveats": ["Its PAW files were made for PBE, and in tests two programs' LDA formation energies typically differed by 0.01 eV per atom, and by 0.02 in oxides."]}, "values": {"volume_Å3_per_atom": 11.99, "density_g_per_cm3": 6.66, "formation_energy_eV_per_atom": -0.659, "band_gap_eV": 0.0, "magnetic_order": "none"}, "structure": {"cell": {"a": 5.768}, "sites": [["Ni", "8c", 0.25, 0.25, 0.25], ["Ti", "4a", 0, 0, 0], ["Al", "4b", 0.5, 0.5, 0.5]], "relaxed_in": "LDA", "starting_structure": "a calculated one from the Materials Project", "before_relaxation": {"space_group": "Fm-3m", "cell": {"a": 5.845}, "sites": [["Ni", "8c", 0.25, 0.25, 0.25], ["Ti", "4a", 0, 0, 0], ["Al", "4b", 0.5, 0.5, 0.5]]}}, "notes_on_the_results": {"notes": ["Relaxed Ni₂TiAl: space group Fm-3m, 4 atoms in the primitive cell, 11.99 Å³ per atom, 6.66 g/cm³", "Neighbours: Ni has 4 Ti at 2.50 Å, 4 Al at 2.50 Å and 6 Ni at 2.88 Å. Ti has 8 Ni at 2.50 Å and 6 Al at 2.88 Å. Al has 8 Ni at 2.50 Å and 6 Ti at 2.88 Å.", "Formation energy: −0.659 eV per atom, from ferromagnetic fcc Ni (space group Fm-3m), ω-Ti (space group P6/mmm; LDA puts this form 24 meV per atom lower than hcp Ti) and fcc Al (space group Fm-3m).", "Magnetism: no moments. No lower state came from starting with parallel or opposed spins.", "Band gap (LDA): none, so it is a metal. The density of states at the Fermi level, averaged over about 0.1 eV, is 0.86 per eV per atom."]}, "run_times": {"this_calculation": ["LDA single point, 16 runs: from 3 s (4 atoms, 6×6×6 k-mesh, spin-polarised) to 8 s (8 atoms, 432 k-points, spin-polarised, light settings) on 4 vCPUs, summing to 85 s.", "LDA relaxation, 2 runs (4 atoms): 7 s (9×9×9 k-mesh, 5 steps) and 11 s (16×16×16 k-mesh, 4 steps) on 4 vCPUs (Intel Xeon).", "LDA single point with band energies (4 atoms, 1,024 k-points, bands at 145 k-points): 5 s on 4 vCPUs (AMD EPYC).", "Together these used 7.2 vCPU-minutes."]}}